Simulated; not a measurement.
{"formula": "ScHfPt4Al2", "space_group": "P-6m2", "property": "optical response and colour of a metal", "method": {"name": "r²SCAN", "program": "dft", "known_error": "In our tests on 21 metals, its reflectance near 633 nm missed the measured one by 4 percentage points in the median, but by 19 to 28 in copper, TiN and AuAl₂, and in an earlier test by 38 in VN."}, "notes": ["The spectrum is that of independent particles, without local fields or spin–orbit coupling. The free electrons' damping isn't calculated, but taken as 0.1 eV. The transitions between bands are smeared by 0.1 eV, and their lifetimes, which would smooth peaks and dips, are left out.", "A reflectance is a flat surface's at normal incidence, and the colour is that of its mirror reflection in daylight. They and ε are means over polarisations. The film is free-standing and has that mean ε, and the sunlight is AM1.5G. The sphere is far smaller than the wavelength, and a value for a range is a mean over photon energy. The dip is the lowest clear local minimum from 390 to 750 nm, and its place is only rough.", "The lowest plasmon is taken as the first energy at which ε₁ rises through zero with an ε₂ under 2, or under 5 if that zero is sharp. The strongest peak of energy loss can lie far higher. Over 8 eV ε₁ often grazes zero, so the plasmon can be many eV wide, and another zero could have counted. Its energy hasn't been tested against measurement."], "values": {"unscreened_plasma_energy_of_free_electrons_eV": 4.51, "least_unscreened_plasma_energy_over_polarisations_eV": 2.99, "polarisation_of_plasmon_and_onset": "across c", "lowest_plasmon_eV": 13.86, "interband_onset_eV": null, "reflectance_percent": {"450 nm": 42, "550 nm": 38, "633 nm": 46, "650 nm": 47}, "permittivity_at_633_nm": {"ε1": 5.3, "ε2": 13}, "dip_in_reflectance": {"wavelength_nm": 520, "reflectance_percent": 36}, "interband_ε2": {"0.5 eV": 51, "0.75 eV": 34, "1 eV": 19, "1.25 eV": 13, "1.5 eV": 12, "2 eV": 13, "3 eV": 16, "5 eV": 8.2}, "colour_CIELAB": {"L*": 69, "a*": 8, "b*": -1, "C*": 8}, "sunlight_absorbed_by_an_opaque_piece_percent": 48, "daylight_through_a_10_nm_film_percent": 36, "width_of_hyperbolic_range_eV": 0.0, "absorption_of_a_small_sphere_in_water_um2_per_um3": {"400 to 700 nm": 14, "700 to 1350 nm": 7.2}, "mean_interband_ε2_from_800_to_2500_nm": 24}, "structure": {"cell": {"a": 4.242, "c": 8.704}, "sites": [["Sc", "1a", 0, 0, 0], ["Hf", "1d", "1/3", "2/3", 0.5], ["Pt", "2g", 0, 0, 0.3405], ["Pt", "2h", "1/3", "2/3", 0.1639], ["Al", "2i", "2/3", "1/3", 0.2438]], "relaxed_in": "r²SCAN", "starting_structure": "a calculated one from the Open Quantum Materials Database"}, "ground_state": {"method": "r²SCAN", "program": "dft", "energy_above_hull_meV_per_atom": 10, "magnetic_order": "none"}, "notes_on_the_results": {"notes": ["The free electrons' plasma energy is 4.51 eV (5.1 across c and 3.0 along c). The plasmon is given for light polarised across c, where the crystal conducts best. That polarisation's ε₁ first rises through zero at 2.06 eV, but with an ε₂ of 9.1 that is too damped to count as a plasmon. The lowest zero that is sharp, or has little loss, is the plasmon at 13.86 eV.", "Up to 8 eV, the mean ε₂ of the transitions between bands has a local peak of 17 at 3.1 eV. For light polarised across c, the ε₂ of the transitions between bands is already over 1 at 0.3 eV, the lowest energy that is looked at, so no onset is given. A clear window, in which it stays under 1 just above the plasmon, is looked for only where the plasmon lies under 5 eV.", "At 633 nm, by axis, ε is −1.1 + 9.4i across c and 18 + 21i along c. Depending on the polarisation, it reflects 44% across c and 50% along c, a contrast of 6 points.", "Between 0.5 and 5 eV, a small sphere of it in water absorbs with its most prominent peak at 2.17 eV, where its cross-section for each volume is 17 μm² per μm³ and ε is 1.1 + 8.4i for the polarisation that absorbs most. By 5 eV that cross-section has risen further, to 50. The sphere's plasmon needs ε₁ near −3.5 and a small ε₂.", "From 1.07 eV to 2.05 eV, ε₁ is negative for one polarisation and positive for another, and that is the widest of several such stretches. But to count as hyperbolic it has to be larger in size than ε₂ in both, and no such range is 0.05 eV wide. Within that stretch it comes nearest at 1.24 eV, where ε is −14 + 18i across c and 6.3 + 7.8i along c."]}, "run_times": {"this_property": ["r²SCAN single point with independent-particle optics (8 atoms, 500 k-points, 130 bands, k·p interpolation between the k-points): 86 s on 4 vCPUs (AMD EPYC)."]}}